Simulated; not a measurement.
{"formula": "KPF6", "space_group": "R-3", "property": "effective masses", "method": {"name": "r²SCAN without spin–orbit coupling or phonons, as the bare bands' conductivity masses, averaged over each edge's carriers at 300 K", "program": "The DFT code and BoltzTraP2 26.3.1", "known_error": "We have no test on bands as narrow as its holes', whose masses depend strongly on the functional, and whose real carriers often hop as small polarons, while in our tests the electrons' masses of 12 semiconductors were 8% off HSE06's."}, "notes": ["A carrier's mass is the harmonic mean over directions.", "The distance to the next band is the least at one k-point, among the states within 0.1 eV of the edge.", "The remaining notes are on the crystal's structure and ground state.", "The gap of a halide in r²SCAN is typically 25 to 35% too narrow, by our tests."], "structure": {"cell": {"a": 7.142, "c": 7.031}, "sites": [["K", "3a", 0, 0, 0], ["P", "3b", 0, 0, 0.5], ["F", "18f", 0.0707, 0.2092, 0.6337]], "relaxed_in": "r²SCAN", "starting_structure": "a calculated one from the Materials Project"}, "values": {"electron_mass_mₑ": 0.62, "electron_masses_by_direction_mₑ": {"in the ab plane": 0.61, "along c": 0.62}, "electron_density_of_states_mass_mₑ": 0.61, "effective_density_of_conduction_states_at_300_K_per_cm3": 1.2e+19, "conduction_bottom_at": "Γ", "distance_to_the_next_conduction_band_eV": 3.74, "hole_mass_mₑ": 8.9, "hole_masses_by_direction_mₑ": {"in the ab plane": 7.6, "along c": 13}, "hole_density_of_states_mass_mₑ": 8.0, "effective_density_of_valence_states_at_300_K_per_cm3": 5.7e+20, "valence_top_at": "Γ", "distance_to_the_next_valence_band_eV": 0.12}, "ground_state": {"method": "r²SCAN", "program": "dft", "energy_above_hull_meV_per_atom": 0, "magnetic_order": "none"}, "run_times": {"this_property": ["r²SCAN single point with band energies, 3 runs (8 atoms, 100 k-points): from 7 s (bands at 88 k-points) to 9 s (bands at 96 k-points) on 4 vCPUs (AMD EPYC), summing to 24 s.", "r²SCAN single point with band energies, 2 runs (8 atoms, 100 k-points, bands at 320 k-points): 7 to 9 s each on 16 vCPUs (AMD EPYC).", "BoltzTraP2, band interpolation and Boltzmann transport (8 atoms, 4 bands, 258 irreducible k-points): 6 s on 4 vCPUs (Intel Xeon).", "Together these used 6.3 vCPU-minutes."]}}